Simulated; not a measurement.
{"title": "AlCl₂* → AlCl* + Cl*, at the two atoms of one dimer (Ge–AlCl₂ and Ge–Cl) on Si(001)-2×1, with its top layer of Ge", "sort": "decomposition of an adsorbed fragment", "process": "epitaxy on Si from the vapour, or its doping, pretreatment or contamination", "equation": "AlCl₂* → AlCl* + Cl*", "surface": "Si(001)-2×1, with its top layer of Ge: rows of dimers, eight to a cell. It is clean but for the reacting site. The site is the two atoms of one dimer (Ge and Ge), of which the first bears AlCl₂ and the second Cl. In the equation, * marks a group on the surface.", "series": [{"series": "decomposition of an adsorbed fragment, as the reaction changes (crystal: Si; face: (001)-2×1; cover of the other sites: none; site: the two atoms of one dimer; other atom's group: Cl; top layers: with its top layer of Ge)", "what_changes": "the reaction", "here": "AlCl₂* → AlCl* + Cl*, at the two atoms of one dimer (Ge–AlCl₂ and Ge–Cl)"}, {"series": "decomposition of an adsorbed fragment, as the top layers change (reaction: AlCl₂* → AlCl* + Cl*; crystal: Si; face: (001)-2×1; cover of the other sites: none; site: the two atoms of one dimer; other atom's group: Cl)", "what_changes": "the top layers", "here": "with its top layer of Ge, at the two atoms of one dimer (Ge–AlCl₂ and Ge–Cl)"}], "method": {"slab": "The slab has 7 atomic layers, and was built at the bulk's r²SCAN+rVV10 lattice constants. Its lowest two layers are held, as is the underside's ending of H. The top's reconstruction and cover were chosen, and weren't tested against others. For this record DFT relaxed all but the 64 held atoms of the slab's 148 (AlGe₁₆Si₉₆H₃₂Cl₃), in a periodic cell of 15.37 by 15.37 Å at 90° (2.36 nm²) that is 25 Å high. Any DFT that went into making the slab beforehand, as for its lattice constants, was done in our DFT code, another plane-wave PAW code.", "dft": "Plane-wave PAW DFT in VASP 6.6.1, with a cutoff of 500 eV, the single k-point (0.25, 0.25), Gaussian smearing of 0.02 eV and a dipole correction. The PAW datasets are VASP's Al, Cl_h, Ge_d, H_GW and Si, whose projectors are applied in real space on slabs. Structures were converged on r²SCAN+rVV10's own forces, to 0.03 eV/Å unless a doubt says otherwise, by our optimiser, in which a learned potential only chooses the next point. Each energy is then a single point from a fresh start, with its total moment held at a whole number. Where a closed shell on a slab had orbitals that polarise easily, or a narrow gap, a start with opposed moments was tried too, and a triplet if that won, if the gap was narrow or, in r²SCAN+rVV10, if one atom had filled and empty levels close together. A molecule with a small gap was tried at other total moments. Other methods began from r²SCAN+rVV10's moments, and on a slab kept an open shell's total. The lowest state is given, and that search can miss a lower one. The values in HSE06-D3(BJ), rev-vdW-DF2 and RPBE are such single points on r²SCAN+rVV10's structures, and not those methods' own minima or saddles. RPBE has no dispersion term, so can put a state that dispersion binds, as it does a large adsorbed molecule, far too high. Short launches in RPBE start each run, seed its spins, and print the charges of r²SCAN+rVV10's orbitals, which they then hold still. Their energies and forces, of which VASP can warn, aren't used.", "search": "Paths were searched with the potential PET-MAD (PET-MAD-S 1.6, learned from r²SCAN without spin), with D3(BJ) added. From 13 choices of reacting atoms it relaxed 103 poses with the bonds half made, tried to climb from 12 of them to saddles, and drove the bonds from 10 other starts, and found 12 paths, repeats included. The choices were of these sorts: the group's Cl moves to a surface Ge atom that is two bonds from its site, and its Al atom bonds to a surface Ge atom that is bonded to its site; the group's Cl moves to a surface Ge atom that is two bonds from its site, and its Al atom bonds to a surface Ge atom that is two bonds from its site; the group's Cl moves to a surface Ge atom that is two bonds from its site, and its Al atom bonds to a surface Ge atom that is three or more bonds from its site; the group's Cl moves to a surface Ge atom that is three or more bonds from its site, and its Al atom bonds to a surface Ge atom that is bonded to its site; the group's Cl moves to a surface Ge atom that is three or more bonds from its site, and its Al atom bonds to a surface Ge atom that is two bonds from its site; the group's Cl moves to a surface Ge atom that is three or more bonds from its site, and its Al atom bonds to a surface Ge atom that is three or more bonds from its site. 3 of the lowest paths were then tried in DFT. The record gives one that runs downhill from the gas if there is one, and otherwise the lowest, preferring those without side reactions. Each saddle has a negative curvature in DFT, and was followed down on both sides. A lower path, or another reaction altogether, may exist.", "zero_point_terms": "They are harmonic, from the vibrations of 10 atoms at and around the reacting bonds, with all the others held. Each is for r²SCAN+rVV10's own states, and needn't suit a method whose value is between others. DFT's are from central differences of 0.03 Å, which soften the turning of an X–H, so that a free H₂'s or HF's reads up to about 200i cm⁻¹. "}, "known_errors": ["This sort of step missed our check against measurements. Against a barrier that we estimated from the measured lifetime of SiH₃ on Si(001) and an assumed prefactor, with zero-point terms added and the lowest of our mechanisms, r²SCAN+rVV10 was 0.34 eV too low (36% of its size). On the same structures the error was 0.34 eV (37%) in HSE06-D3(BJ), 0.53 eV (56%) in rev-vdW-DF2, 0.40 eV (43%) in RPBE. These checks, and any counts of repeated searches, are from calculations in our DFT code, another code. On our DFT code's structures for 81 cases, VASP's barriers and energies differed from that code's by a mean 0.016 eV in r²SCAN+rVV10 (1.4% of their mean size), by 0.009 eV or less in HSE06-D3(BJ) and RPBE (under 1%), and by 0.031 eV in rev-vdW-DF2 (3%). In the 38 quickest of 64 cases that were repeated whole, r²SCAN+rVV10's values differed by a median 0.013 eV (1%). But three of those searches ended with another path or site, and had values up to fourfold, or 1.5 eV, apart.", "In 94 random steps of this kind, a second search with two to four times the tries found a path more than 0.1 eV lower, or one with no barrier, in 6, where barriers averaged 1.0 eV. Six slower ones hadn't ended, and neither search can find a mechanism that wasn't among its routes.", "In our DFT code, a finer k-mesh moved barriers and reaction energies by under 0.01 eV on average (under 1%), and by 0.17 eV at most.", "Energies are electronic ones, extrapolated to no smearing, with no zero-point, thermal or entropy terms and no spin–orbit coupling. They hold for this slab and coverage, and the slab's size wasn't varied for this case."], "doubts": ["Some of these results are doubtful; see the notes after them."], "reacting_bonds": {"site_and_mechanism": "the group's Cl moves to a surface Ge atom that is three or more bonds from its site, and its Al atom bonds to a surface Ge atom that is two bonds from its site", "bonds_to_form": ["Cl147–Ge8", "Al146–Ge7"], "bonds_to_break": ["Al146–Cl147"]}, "outcome": "Two saddles were found on the path.", "values": [{"quantity": "barrier", "definition": "The energy of saddle 2 less that of the path's start. It's the path's largest rise from a minimum to a later saddle. In HSE06-D3(BJ) and rev-vdW-DF2, another of the path's saddles or minima gives a larger value, which is the one given.", "eV": {"r²SCAN+rVV10": 0.32, "HSE06-D3(BJ)": 0.3, "rev-vdW-DF2": 0.35, "RPBE": 0.34}, "agreement": "The slab's 3 methods with dispersion span 0.05 eV, or 16% of r²SCAN+rVV10's value.", "zero_point_term_to_add_eV": {"r²SCAN+rVV10": 0.0}}, {"quantity": "reverse barrier", "definition": "The energy of saddle 2 less that of the path's end. It's the largest such rise on the way back from the path's end.", "eV": {"r²SCAN+rVV10": 0.18, "HSE06-D3(BJ)": 0.21, "rev-vdW-DF2": 0.15, "RPBE": 0.09}, "agreement": "The slab's 3 methods with dispersion span 0.06 eV, or 33% of r²SCAN+rVV10's value.", "zero_point_term_to_add_eV": {"r²SCAN+rVV10": -0.01}}, {"quantity": "reaction energy", "definition": "The energy of the path's end less that of the surface before the step. It's negative where the step releases energy. The product is the minimum in which this path ends, and may not be the lowest.", "eV": {"r²SCAN+rVV10": 0.09, "HSE06-D3(BJ)": 0.09, "rev-vdW-DF2": 0.2, "RPBE": 0.17}, "agreement": "The slab's 3 methods with dispersion agree on the sign, and span 0.11 eV. RPBE, without dispersion, has the same sign as r²SCAN+rVV10.", "zero_point_term_to_add_eV": {"r²SCAN+rVV10": 0.01}}], "rate_constants": {"about": "log₁₀ of rates in s⁻¹ over one saddle at one site, by harmonic transition-state theory. Each takes its method's energies, and r²SCAN+rVV10's quantum vibrations of the atoms that the zero-point terms cover, with those under 50 cm⁻¹ raised to that. The spread is that of the methods with dispersion. It isn't the whole error, since tunnelling, other paths, anharmonic motion and the other atoms' entropy are left out. None is given where a barrier is too low for the theory, or from a molecule that the method binds by under 3kT. They haven't been checked against measurements, and aren't rates of growth or etching.", "tables": [{"of": "From the path's start over saddle 2.", "rates": [{"celsius": 400, "log10_per_second": {"r²SCAN+rVV10": 9.7, "HSE06-D3(BJ)": 10.0, "rev-vdW-DF2": 9.6, "RPBE": 9.5}, "spread_in_decades": 0.4}, {"celsius": 600, "log10_per_second": {"r²SCAN+rVV10": 10.2, "HSE06-D3(BJ)": 10.4, "rev-vdW-DF2": 10.2, "RPBE": 10.1}, "spread_in_decades": 0.2}, {"celsius": 800, "log10_per_second": {"r²SCAN+rVV10": 10.6, "HSE06-D3(BJ)": 10.7, "rev-vdW-DF2": 10.5, "RPBE": 10.4}, "spread_in_decades": 0.2}, {"celsius": 1000, "log10_per_second": {"r²SCAN+rVV10": 10.8, "HSE06-D3(BJ)": 10.9, "rev-vdW-DF2": 10.8, "RPBE": 10.7}, "spread_in_decades": 0.1}]}, {"of": "Backwards from the path's end over saddle 2.", "rates": [{"celsius": 400, "log10_per_second": {"r²SCAN+rVV10": 11.0, "HSE06-D3(BJ)": 10.8, "rev-vdW-DF2": 11.3, "RPBE": 11.7}, "spread_in_decades": 0.5}, {"celsius": 600, "log10_per_second": {"r²SCAN+rVV10": 11.3, "HSE06-D3(BJ)": 11.2, "rev-vdW-DF2": 11.5, "RPBE": 11.9}, "spread_in_decades": 0.3}, {"celsius": 800, "log10_per_second": {"r²SCAN+rVV10": 11.5, "HSE06-D3(BJ)": 11.4, "rev-vdW-DF2": 11.7, "RPBE": 12.0}, "spread_in_decades": 0.3}, {"celsius": 1000, "log10_per_second": {"r²SCAN+rVV10": 11.7, "HSE06-D3(BJ)": 11.6, "rev-vdW-DF2": 11.8, "RPBE": 12.0}, "spread_in_decades": 0.2}]}]}, "notes": ["A separate search over sites and conformers found no product of this equation alone that lies more than 0.05 eV below this path's.", "HSE06-D3(BJ)'s exact exchange is on VASP's coarser grid (PRECFOCK = Fast). "], "states": {"about": "All of these are r²SCAN+rVV10's, unless a key names another method. An atom's number is its place in the cell, and a bonded neighbour is any atom within about 1.3 times the sum of the covalent radii, which at a saddle can be a mere contact. Energies count from the surface before the step, with any arriving gas far away. An imaginary wavenumber is from DFT's curvature along a direction that the optimiser's model gave, so its size is roughly a lower limit. A slab's gap and edges are those of the whole thin slab at its k-points, surface states and underside included, so they aren't the material's own. Those points omit Γ, so they can overstate even the slab's gap, and serve only to compare states. The dipole is the whole cell's, and is positive where its positive end is on top. Bader's charges are left out where their basins were doubtful, and on a slab with covalent bonds between like atoms, where their signs can mislead. Hirshfeld's are on another scale, and are usually several times smaller. ", "in_order": [{"state": "the surface before the step", "is": "a minimum", "energy_eV": 0.0, "lengths_Å": {"Cl147–Ge8": 7.45, "Al146–Ge7": 5.54, "Al146–Cl147": 2.11}, "bonded_neighbours_Å": {"Ge7": "Si19 2.37, Si23 2.38, Ge8 2.51", "Ge8": "Si24 2.46, Si20 2.46, Ge7 2.51", "Al146": "Cl147 2.11, Cl148 2.12, Ge11 2.39", "Cl147": "Al146 2.11"}, "hirshfeld_charges_e": {"Ge7": 0.11, "Ge8": -0.05, "Al146": 0.38, "Cl147": -0.14}, "gap_eV": {"r²SCAN+rVV10": 0.94, "HSE06-D3(BJ)": 1.33}, "band_edges_from_the_vacuum_eV": {"r²SCAN+rVV10": {"highest_filled": -5.45, "lowest_empty": -4.51}, "HSE06-D3(BJ)": {"highest_filled": -5.6, "lowest_empty": -4.27}}, "dipole_e_Å": -0.2}, {"state": "the path's start", "is": "a minimum", "energy_eV": -0.05, "lengths_Å": {"Cl147–Ge8": 4.78, "Al146–Ge7": 2.63, "Al146–Cl147": 2.1}, "bonded_neighbours_Å": {"Ge7": "Si23 2.43, Si19 2.45, Ge8 2.48, Al146 2.63", "Ge8": "Si24 2.36, Si20 2.37, Ge7 2.48", "Al146": "Cl147 2.10, Cl148 2.13, Ge11 2.53, Ge7 2.63", "Cl147": "Al146 2.10"}, "hirshfeld_charges_e": {"Ge7": -0.04, "Ge8": 0.14, "Al146": 0.28, "Cl147": -0.21}, "gap_eV": {"r²SCAN+rVV10": 0.81, "HSE06-D3(BJ)": 1.2}, "dipole_e_Å": -0.71}, {"state": "saddle 1", "is": "a saddle", "energy_eV": 0.17, "lengths_Å": {"Cl147–Ge8": 3.05, "Al146–Ge7": 2.53, "Al146–Cl147": 2.18}, "angles_deg": {"Al146–Cl147–Ge8": 85, "Cl147–Al146–Ge7": 97}, "bonded_neighbours_Å": {"Ge7": "Si23 2.40, Si19 2.41, Ge8 2.50, Al146 2.53", "Ge8": "Si24 2.37, Si20 2.39, Ge7 2.50", "Al146": "Cl148 2.10, Cl147 2.18, Ge7 2.53, Ge11 2.62", "Cl147": "Al146 2.18"}, "hirshfeld_charges_e": {"Ge7": -0.05, "Ge8": 0.14, "Al146": 0.28, "Cl147": -0.15}, "gap_eV": {"r²SCAN+rVV10": 0.88, "HSE06-D3(BJ)": 1.27}, "dipole_e_Å": -0.64}, {"state": "intermediate 1", "is": "a minimum", "energy_eV": 0.12, "lengths_Å": {"Cl147–Ge8": 2.48, "Al146–Ge7": 2.51, "Al146–Cl147": 2.32}}, {"state": "saddle 2", "is": "a saddle", "energy_eV": 0.27, "lengths_Å": {"Cl147–Ge8": 2.24, "Al146–Ge7": 2.49, "Al146–Cl147": 3.11}, "angles_deg": {"Al146–Cl147–Ge8": 81, "Cl147–Al146–Ge7": 78}, "bonded_neighbours_Å": {"Ge7": "Si23 2.37, Si19 2.41, Al146 2.49, Ge8 2.49", "Ge8": "Cl147 2.24, Si24 2.38, Si20 2.40, Ge7 2.49", "Al146": "Cl148 2.08, Ge7 2.49, Ge11 2.55", "Cl147": "Ge8 2.24"}, "hirshfeld_charges_e": {"Ge7": -0.06, "Ge8": 0.1, "Al146": 0.33, "Cl147": -0.13}, "gap_eV": {"r²SCAN+rVV10": 0.94, "HSE06-D3(BJ)": 1.33}, "dipole_e_Å": -0.48}, {"state": "the path's end", "is": "a minimum", "energy_eV": 0.09, "lengths_Å": {"Cl147–Ge8": 2.19, "Al146–Ge7": 2.47, "Al146–Cl147": 4.75}, "bonded_neighbours_Å": {"Ge7": "Si19 2.43, Si23 2.44, Al146 2.47, Ge8 2.51", "Ge8": "Cl147 2.19, Si24 2.38, Si20 2.39, Ge7 2.51", "Al146": "Cl148 2.10, Ge11 2.45, Ge7 2.47, Si23 2.86", "Cl147": "Ge8 2.19"}, "hirshfeld_charges_e": {"Ge7": -0.05, "Ge8": 0.11, "Al146": 0.3, "Cl147": -0.17}, "gap_eV": {"r²SCAN+rVV10": 0.95, "HSE06-D3(BJ)": 1.34}, "dipole_e_Å": -0.4, "other_bonds_since_the_reactants": "Si23–Al146 formed"}]}, "structures": {"about": "Positions in Å of the reacting groups and the atoms that hold them, with the vacuum along +z. The slab is periodic in its plane, so two bonded atoms may be printed a cell apart. The minima and saddles are r²SCAN+rVV10's.", "the path's start": "Ge7 8.10 3.95 15.18; Ge8 10.53 3.89 14.64; Ge11 8.33 7.56 15.16; Si19 7.73 1.91 13.88; Si20 11.46 1.91 13.74; Si23 7.82 5.78 13.61; Si24 11.49 5.82 13.67; Al146 7.59 5.88 16.90; Cl147 8.71 5.70 18.67; Cl148 5.48 6.07 17.08", "saddle 1": "Ge7 8.05 3.90 15.05; Ge8 10.52 3.91 14.71; Ge11 8.36 7.48 15.23; Si19 7.73 1.84 13.83; Si20 11.47 1.92 13.79; Si23 7.81 5.79 13.59; Si24 11.49 5.82 13.69; Al146 8.24 5.53 16.97; Cl147 10.27 5.00 17.55; Cl148 6.85 5.65 18.54", "saddle 2": "Ge7 8.17 3.92 14.96; Ge8 10.66 3.92 14.89; Ge11 8.37 7.50 15.14; Si19 7.75 1.83 13.84; Si20 11.46 1.93 13.79; Si23 7.81 5.79 13.54; Si24 11.47 5.79 13.67; Al146 8.22 5.57 16.82; Cl147 11.01 4.24 17.08; Cl148 7.73 5.59 18.84", "the path's end": "Ge7 8.29 3.90 15.08; Ge8 10.79 3.87 14.96; Ge11 8.38 7.62 15.09; Si19 7.76 1.87 13.86; Si20 11.44 1.93 13.72; Si23 7.83 5.77 13.59; Si24 11.48 5.77 13.70; Al146 7.43 5.79 16.42; Cl147 11.70 3.80 16.95; Cl148 5.55 5.97 17.35"}, "notes_on_the_results": {"doubts": ["As relaxed, the path's start differs from the surface as it was built and described: it has gained 1 Ge–Al bond."]}, "run_times": ["relaxations with the learned potential PET-MAD and D3(BJ) (148 atoms): 50 s on 8 vCPUs (AMD EPYC).", "r²SCAN+rVV10 relaxation in VASP, with the learned potential PET-MAD choosing the steps, 7 runs (148 atoms): 1,394 to 3,286 s each on 32 vCPUs (AMD EPYC, Intel Xeon).", "r²SCAN+rVV10 single point in VASP, after a rough start in RPBE, 12 runs (148 atoms): 1,261 to 4,448 s each on 32 vCPUs (AMD EPYC, Intel Xeon).", "search for the step's paths with the learned potential PET-MAD and D3(BJ) (148 atoms): 3,449 s on 16 vCPUs (AMD EPYC).", "r²SCAN+rVV10 search for saddles and their ends in VASP, with the learned potential PET-MAD choosing the steps, 2 runs (148 atoms): 13,281 to 86,498 s each on 32 vCPUs (AMD EPYC).", "rev-vdW-DF2 single point in VASP, after a rough start in RPBE, 5 runs (148 atoms): 543 to 1,284 s each on 16 vCPUs (AMD EPYC, Intel Xeon).", "RPBE single point in VASP, after a rough start in RPBE, 5 runs (148 atoms): 326 to 581 s each on 16 vCPUs (AMD EPYC, Intel Xeon).", "HSE06-D3(BJ) single point in VASP, after a rough start in RPBE, 5 runs (148 atoms): 2,320 to 6,630 s each on 32 vCPUs (AMD EPYC).", "r²SCAN+rVV10 force constants by finite differences in VASP, 5 runs (148 atoms): 8,203 to 21,169 s each on 32 vCPUs (AMD EPYC, Intel Xeon).", "search for the lowest product with the learned potential PET-MAD and D3(BJ) (148 atoms): 351 s on 16 vCPUs (Intel Xeon)."]}